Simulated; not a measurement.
{"formula": "Zr4FeAl", "space_group": "P4/mcc", "property": "altermagnetism and spin splitting", "method": {"name": "r²SCAN", "program": "dft", "known_error": "Its classing of a given order agreed with a second analysis for all 137 antiferromagnets in our tests, so it is as sure as the calculated order and structure."}, "notes": ["The remaining notes are on the crystal's structure and ground state.", "r²SCAN puts the magnetic metals Cr, Fe and Co too low in energy beside many of their compounds, so one that has been made can seem unstable, most of all where that element is among its competing phases.", "r²SCAN can give a metal moments that are too large, or that the real one lacks, and can choose the wrong order."], "caution": "The crystal's structure or ground state is in some doubt; see the notes after the results.", "structure": {"cell": {"a": 6.716, "c": 5.357}, "sites": [["Zr", "8m", 0.1493, 0.3305, 0], ["Fe", "2a", 0, 0, 0.25], ["Al", "2c", 0.5, 0.5, 0.25]], "relaxed_in": "r²SCAN", "starting_structure": "a calculated one from the Alexandria database"}, "values": {"is_altermagnet": false, "largest_spin_moment_within_a_sphere_μB": 2.19}, "ground_state": {"method": "r²SCAN", "program": "dft", "energy_above_hull_meV_per_atom": 81, "magnetic_order": "antiferromagnetic", "kind_of_order_is_decided_in_this_method": false}, "notes_on_the_results": {"notes": ["In the calculated order, spins are parallel out to 5.36 Å, and opposed in all of the Fe–Fe pairs at 6.72 Å and in all at 7.23 Å. The real crystal's pattern can be another.", "It isn't an altermagnet, since a translation takes one spin's atoms to the other's, which makes the two spins' bands the same at every k-point. None of the orders that were searched is one.", "The remaining notes are on the crystal's structure and ground state.", "The magnetic order is undecided, since the lowest states are too close to rank with confidence."]}}